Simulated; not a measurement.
{"formula": "Ca2IrAu", "space_group": "P4/mmm", "property": "orbital make-up of the electronic states", "method": {"name": "r²SCAN, with Löwdin's projections of the states", "program": "our DFT code", "known_error": "In our tests on 61 crystals, our DFT code and VASP agreed within 0.05 eV on a centre and 1 point on a share nine times in ten, but another choice of orbitals often changes a share by 10 to 60% of itself, and typically moves a centre by 0.1 eV, or by 0.3 for an early metal's d and 0.7 for a metal's p."}, "notes": ["Our DFT code projects the states on free atoms' orbitals, made orthogonal by Löwdin's method, and our own script averages over energy, so counts and shares are approximate.", "A shell's centre is the mean energy of the middle 80% of its filled states, over all its element's atoms, and its marks are the means around their 10% and 90% points. Its count includes its share of the bonds, so a formally empty shell has one too.", "Energies are from the Fermi level, and states are counted down to −12 eV. A shell may have gaps between its marks, so its centre is a mean and needn't be a level. Weight in a distant band can pull a mark far out, and the centre too.", "Densities of states are of both spins, and are converged to about 5%, except beside narrow peaks and in dips. Those at the Fermi level are averaged over about 0.1 eV, so beside a steep edge they take in its tail.", "The empty d shell of Ca is projected on for the shares, and not for the counts.", "The d shell of Ca is wide enough to take in part of the neighbours' states, so its weight at the Fermi level can be too high.", "These states are calculated without spin–orbit coupling, which would split Au 5d and Ir 5d."], "caution": "Some of these results are doubtful; see the notes after them.", "structure": {"cell": {"a": 3.408, "c": 7.367}, "sites": [["Ca", "2g", 0, 0, 0.2286], ["Ir", "1c", 0.5, 0.5, 0], ["Au", "1d", 0.5, 0.5, 0.5]], "relaxed_in": "r²SCAN", "starting_structure": "a calculated one from the Alexandria database"}, "values": {"filled_shells": {"Ir 5d": {"electrons_per_atom": 8.7, "centre_eV": -1.75, "lower_mark_eV": -2.7, "upper_mark_eV": -1.0}, "Au 5d": {"electrons_per_atom": 9.9, "centre_eV": -4.73, "lower_mark_eV": -5.2, "upper_mark_eV": -4.0}}, "states_at_the_fermi_level_per_eV_per_atom": 0.25, "mean_states_per_eV_per_atom_in_ranges_from_the_fermi_level": {"−1.5 to 0 eV": 0.73, "−0.3 to 0 eV": 0.23, "0 to 0.3 eV": 0.32, "0 to 1.5 eV": 0.48}, "shares_at_the_fermi_level_percent": {"Ca 3d": 34, "Ir 5d": 23, "Au 5d": 2, "the rest": 41}, "states_at_the_fermi_level_per_eV_per_atom_of_its_element": {"Ca 3d": 0.17, "Ir 5d": 0.23, "Au 5d": 0.019}}, "ground_state": {"method": "r²SCAN", "program": "our DFT code", "energy_above_hull_meV_per_atom": 142, "magnetic_order": "none"}, "notes_on_the_results": {"notes": ["Within 1.5 eV of the Fermi level the density of states, per eV and atom and averaged over about 0.1 eV, is highest (1.81) at −1.30 eV. It stays above half of that from −2.43 to −1.02 eV, which reaches beyond those 1.5 eV. Within 1.5 eV of the Fermi level it is lowest (0.22) at −0.30 eV.", "The rest of the states lies in shells that aren't named, such as most elements' outer s, or in no orbital, as between the atoms. At the Fermi level it is so large that the named shells are a poor description. Most metals' empty p shells aren't projected on, so their neighbours' counts and shares take in part of that weight."]}, "run_times": {"this_property": ["Our DFT code, r²SCAN single point with density of states, 2 runs (4 atoms, 500 k-points, 3,249-point k-mesh for the density of states): 32 to 39 s each on 4 vCPUs (Intel Xeon).", "Of these, the runs added for the analysis of the shells (methods run: r²SCAN) used 2.1 vCPU-minutes.", "Of these, the runs added for the analysis of the Fermi level (methods run: r²SCAN) used 2.6 vCPU-minutes.", "A calculation may also rest on runs that weren't added for it."]}}